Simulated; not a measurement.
{"formula": "AlSiO3", "space_group": "P-31m", "property": "point defect", "of": {"defect": "N on O's site"}, "method": {"name": "r²SCAN supercell at one k-point, searched from several starting structures in PBEsol, relaxed in VASP, given its energies by single points in our DFT code, corrected for its size, and set against HSE06's band edges", "program": "VASP 6.6.1 for the supercells' structures, with our DFT code for their energies, our DFT code for the band edges and the permittivity, and pydefect 0.10.1 for the correction", "known_error": "Twenty-four acceptors' levels were 0.26 eV from measured ones on average, and mostly too deep; formation energies were 0.5 eV off for Schottky and Frenkel pairs, nearly all in halides, and a like calculation of neutral oxygen vacancies was 0.8 eV off. All those tests but the oxygen vacancies' had VASP's energies for the supercells, and not our DFT code's. The cells weren't relaxed again in our DFT code, which would usually change the energies only slightly. A capture's relaxation and emission peak are more sensitive to that."}, "notes": ["Charges from +1 to −1 were calculated, in a supercell of 80 atoms whose images lie 9.9 Å apart. There, at one mean-value k-point, away from Γ, VASP relaxed eight defect structures with PBEsol, and then, with r²SCAN, the best at each charge that the defect held. A relaxation stops, often at its first step in the second functional, once it is predicted to gain under 4 meV more in the first or 8 meV in the second, and that gain is counted. One that runs out of steps may have up to 50 meV left. The size correction (after Kumagai and Oba) uses a static permittivity of 6.7 to 6.8 by axis.", "The remaining notes are on the crystal's structure and ground state.", "The gap in r²SCAN is typically 20 to 30% too narrow, by our tests."], "caution": "Some of these results are doubtful; see the notes after them.", "values": {"host_band_gap_eV": 6.81, "stable_charges": null, "transition_levels": [{"charges": "0/-1", "above_valence_band_eV": 2.24, "below_conduction_band_eV": 4.58}], "formation_energy_with_fermi_level_at_valence_band_top_eV": {"0": 2.89, "-1": 5.12}, "formation_energy_with_fermi_level_in_mid_gap_eV": 1.72, "growth_for_these_energies": {"favours_the_defect": "most", "chemical_potentials_from_elements_at_0_K_eV": {"N": -2.31, "O": -4.53}, "in_equilibrium_with": ["the phases into which the crystal would decompose, in its place", "elemental Si", "solid SiO₂ from the Materials Project", "solid Si₂ON₂ from the Materials Project"]}, "unpaired_electrons": {"0": 1, "-1": 0}, "capture_of_a_carrier": {"charge_before": 0, "captures": "electron", "zero_phonon_line_eV": 4.58, "relaxation_energy_eV": 1.19, "mean_phonon_energy_meV": 84, "huang_rhys_factor": 14.1, "classical_barrier_to_nonradiative_capture_eV": 2.4, "emission_peak_if_radiative_eV": 3.39, "emission_width_at_300_K_eV": 0.78}}, "structure": {"cell": {"a": 4.712, "c": 5.587}, "sites": [["Al", "2c", "1/3", "2/3", 0], ["Si", "2e", 0, 0, 0.292], ["O", "6k", 0.33, 0, 0.1871]], "relaxed_in": "r²SCAN", "starting_structure": "a calculated one from the Alexandria database"}, "ground_state": {"method": "r²SCAN", "program": "our DFT code", "energy_above_hull_meV_per_atom": 82, "magnetic_order": "none"}, "notes_on_the_results": {"notes": ["Aligned by the mean electrostatic potential, HSE06's valence-band top lies 0.67 eV below r²SCAN's, and its conduction-band bottom 0.25 eV above r²SCAN's, whose gap is 5.90 eV with the supercell's settings. Unless it is said below, a deep level stays put while those edges move, so its depth changes by that edge's shift.", "The formation energies and levels are from single points in our DFT code with r²SCAN, at the same k-point, on the structures that VASP relaxed: the perfect cell's and the defect's at charges of +1, 0 and −1. The elements' energies are our DFT code's too, as the chemical potentials are. The structures, the spins, the orbitals that decide which states count and the relaxation that follows a capture are VASP's. So are r²SCAN's own gap and band edges above, and the energy by which the perfect crystal traps a carrier, which therefore compares only roughly with the energies here.", "It isn't known whether the defect can turn positive.", "At a charge of −1, it has 1 Si at 1.65 Å and 2 Al at 1.84 Å, where O had 1 Si at 1.66 Å and 2 Al at 1.89 Å. At a charge of 0, with one unpaired electron and 76% of the atoms' spin on one N, it has 1 Si at 1.72 Å and 2 Al at 1.91 Å, where O had 1 Si at 1.66 Å and 2 Al at 1.89 Å.", "These energies put the crystal 82 meV per atom above its competing phases of other formulas, so it is taken as level with them, which narrows the chemical potentials' range or fixes them.", "At a charge of 0 the defect can capture an electron from the conduction-band bottom, which frees 4.58 eV. The atoms then move, by 1.2 amu^½ Å in mass-weighted distance, and give 1.19 eV to phonons, so the emission peaks at 3.39 eV. Of that relaxation, 0.40 eV is the correction for the cell's size, mostly for the ions' polarisation beyond it. The motion and its forces are only those within the cell. By the forces that set off that motion, the phonons' mean energy is 84 meV, and so the Huang–Rhys factor is 14. That makes the band 0.75 eV wide at half its height in the cold, and 0.78 eV at 300 K. The two states' parabolas cross 2.4 eV up, which is the classical barrier to capture without light. Any error in HSE06's gap passes into these energies. Stiff modes rule the phonons' mean energy, so the Huang–Rhys factor is a lower bound. The electron is taken from its band's edge, though by this method it first traps itself in this crystal, by 1.11 eV, which would lower the zero-phonon line by as much. In our tests in GaN, this method's emission peaks were 0.15 to 0.9 eV too low.", "This method gives each carrier all of its band edge's move from r²SCAN to HSE06, or none of it, though a carrier may really take a part. Carriers that several atoms near the defect share are given none, which may leave the calculated state too low at a charge of +1. So the energy at a charge of +1 turns on that, and isn't settled.", "N₂ and O₂ are taken as no richer than at 1000 K and 1 bar, and all else is at 0 K. With the Fermi level less than 1.69 eV below the conduction-band bottom its energy is below zero, so it would form until it had pushed the Fermi level back. No growth is in equilibrium with so unstable a crystal. Its own atoms' chemical potentials are on average 0.08 eV higher than those that are used, and one element's may be many times that, which would shift the formation energies, but not the levels.", "Only the nearest neighbours are listed, so longer bonds may be left out. HSE06 often makes so wide a gap too narrow, by a few tenths of an eV or, in the widest, by over 2 eV, so levels may lie further from one edge or both than is given, and one just inside the true gap may be missed. The edges' error also passes into the formation energies of charged states, and of those with a shallow or localised carrier.", "With two or more holes, this defect may have a lower structure than the search found, since the atoms around it can then bond or move in more ways than were tried. So the values that this is likeliest to change aren't given, and the others are for the structures that were found."]}, "run_times": {"this_property": ["Our DFT code, r²SCAN single point (10 atoms, 100 k-points): 5 s on 4 vCPUs (AMD EPYC).", "Our DFT code, HSE06 single point with band energies (10 atoms, 4×4×4 k-mesh, bands at 5 k-points): 12 s on 16 vCPUs (AMD EPYC).", "Our DFT code, r²SCAN single point with band energies (10 atoms, 6×6×6 k-mesh, bands at 4 k-points): 6 s on 4 vCPUs (AMD EPYC).", "Our DFT code, r²SCAN DFPT Γ-point phonons, permittivity and Born charges with their ground state (10 atoms, 100 k-points, further k-points of its own for the field's response): 13 s on 16 vCPUs (AMD EPYC).", "pydefect, finite-size charge corrections, 10 runs: 3 to 4 s each on 4 vCPUs (AMD EPYC), summing to 32 s.", "Our DFT code, r²SCAN single point, 4 runs (80 atoms, 1 k-point): from 39 s to 75 s (spin-polarised) on 4 vCPUs (Intel Xeon), summing to 3.4 min.", "Its runs, timed or not, include those on the perfect crystal, and any on an element, but not those behind its hull of competing phases."]}}